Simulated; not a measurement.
{"formula": "Mn2Au8Al", "space_group": "C2/m", "property": "orbital make-up of the electronic states", "method": {"name": "r²SCAN, with Löwdin's projections of the states", "program": "our DFT code", "known_error": "In our tests on 61 crystals, our DFT code and VASP agreed within 0.05 eV on a centre and 1 point on a share nine times in ten, but another choice of orbitals often changes a share by 10 to 60% of itself, and typically moves a centre by 0.1 eV, or by 0.3 for an early metal's d and 0.7 for a metal's p."}, "notes": ["Our DFT code projects the states on free atoms' orbitals, made orthogonal by Löwdin's method, and our own script averages over energy, so counts and shares are approximate.", "A shell's centre is the mean energy of the middle 80% of its filled states, over all its element's atoms, and its marks are the means around their 10% and 90% points. Its count includes its share of the bonds, so a formally empty shell has one too.", "Energies are from the Fermi level, and states are counted down to −12 eV, or −17 for Al 3p. A shell may have gaps between its marks, so its centre is a mean and needn't be a level. Weight in a distant band can pull a mark far out, and the centre too.", "Densities of states are of both spins, and are converged to about 5%, except beside narrow peaks and in dips. Those at the Fermi level are averaged over about 0.1 eV, so beside a steep edge they take in its tail.", "These states are calculated without spin–orbit coupling, which would split Au 5d.", "The remaining notes are on the crystal's structure and ground state.", "r²SCAN can give a metal moments that are too large, or that the real one lacks, and can choose the wrong order."], "caution": "Some of these results are doubtful; see the notes after them.", "values": {"filled_shells": {"Mn 3d": {"electrons_per_atom": 5.5, "centre_eV": -3.58, "lower_mark_eV": -5.6, "upper_mark_eV": -2.0}, "Au 5d": {"electrons_per_atom": 9.7, "centre_eV": -4.85, "lower_mark_eV": -6.7, "upper_mark_eV": -2.9}, "Al 3p": {"electrons_per_atom": 2.5, "centre_eV": -4.53, "lower_mark_eV": -7.9, "upper_mark_eV": -0.6}}, "states_at_the_fermi_level_per_eV_per_atom": 0.27, "mean_states_per_eV_per_atom_in_ranges_from_the_fermi_level": {"−1.5 to 0 eV": 0.32, "−0.3 to 0 eV": 0.31, "0 to 0.3 eV": 0.26, "0 to 1.5 eV": 0.36}, "shares_at_the_fermi_level_percent": {"Mn 3d": 18, "Au 5d": 18, "Al 3p": 12, "the rest": 52}, "states_at_the_fermi_level_per_eV_per_atom_of_its_element": {"Mn 3d": 0.27, "Au 5d": 0.065, "Al 3p": 0.36}}, "structure": {"cell": {"a": 14.484, "b": 4.169, "c": 6.403, "beta": 106.43}, "sites": [["Mn", "4i", 0.2791, 0, 0.3562], ["Au", "4i", 0.0976, 0, 0.4417], ["Au", "4i", 0.1752, 0, 0.9087], ["Au", "4i", 0.3539, 0, 0.8068], ["Au", "4i", 0.4593, 0, 0.2656], ["Al", "2a", 0, 0, 0]], "relaxed_in": "r²SCAN", "starting_structure": "a calculated one from the Alexandria database"}, "ground_state": {"method": "r²SCAN", "program": "our DFT code", "energy_above_hull_meV_per_atom": 34, "magnetic_order": "antiferromagnetic"}, "notes_on_the_results": {"notes": ["Within 1.5 eV of the Fermi level the density of states, per eV and atom and averaged over about 0.1 eV, is highest (0.60) at the upper end of that range. Within 1.5 eV of the Fermi level it is lowest (0.26) at +0.20 eV.", "The rest of the states lies in shells that aren't named, such as most elements' outer s, or in no orbital, as between the atoms. At the Fermi level it is so large that the named shells are a poor description. Most metals' empty p shells aren't projected on, so their neighbours' counts and shares take in part of that weight.", "The remaining notes are on the crystal's structure and ground state.", "Against the structure on which the magnetic orders were first compared, the lowest one's relaxation strains the crystal by up to 1.4% and shifts atoms by up to 0.12 Å."]}, "run_times": {"this_property": ["Our DFT code, r²SCAN single point with density of states (22 atoms, 243 k-points, 1,734-point k-mesh for the density of states, spin-polarised): 6.0 min on 16 vCPUs (AMD EPYC)."]}}